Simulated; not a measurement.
{"formula": "NaReBr6", "space_group": "C2/m", "property": "band gap", "method": {"name": "HSE06, without phonons or spin–orbit coupling", "program": "dft", "known_error": "In our one test on a magnet of a 4d or 5d metal HSE06's gap was about 2 eV wider than the measured one, and in 44 magnetic insulators of 3d metals it missed by 0.7 eV on average."}, "notes": ["HSE06 with spin–orbit coupling isn't set up here for magnets.", "Spin–orbit coupling, which is left out, may change this gap.", "Coordinates of k are in the reciprocal axes of the conventional cell.", "The remaining notes are on the crystal's structure and ground state.", "Without a U, r²SCAN+rVV10 can turn an insulating oxide or halide with moments into a metal.", "The magnetic orders were compared without spin–orbit coupling, which is strong on Re, and can change which is lowest.", "r²SCAN+rVV10 can give a metal moments that are too large, or that the real one lacks, and can choose the wrong order."], "structure": {"cell": {"a": 6.987, "b": 10.905, "c": 6.444, "beta": 108.23}, "sites": [["Na", "2a", 0, 0, 0], ["Re", "2d", 0, 0.5, 0.5], ["Br", "4i", 0.2737, 0, 0.7246], ["Br", "8j", 0.2057, 0.3356, 0.7351]], "relaxed_in": "r²SCAN+rVV10", "starting_structure": "a calculated one from the Open Quantum Materials Database"}, "values": {"band_gap_eV": 0.45, "gap_type": "direct", "valence_top_at": "zone-boundary point k = (0.5, 0.5, −0.5)", "conduction_bottom_at": "zone-boundary point k = (0.5, 0.5, −0.5)", "least_direct_gap_eV": 0.45, "band_gap_with_spin_orbit_eV": null}, "ground_state": {"method": "r²SCAN+rVV10", "program": "dft", "energy_above_hull_meV_per_atom": 45, "band_gap_eV": 0.0, "band_gap_with_spin_orbit_eV": 0.0, "magnetic_order": "ferromagnetic"}, "notes_on_the_results": {"notes": ["Both edges belong to the majority spin."]}, "run_times": {"this_property": ["HSE06 single point with band energies, 3 runs (8 atoms, 80 k-points, spin-polarised): from 54 s (bands at 13 k-points) to 76 s (bands at 8 k-points) on 16 vCPUs (Intel Xeon), summing to 3.2 min.", "PBEsol+U single point, 6 runs (8 atoms, 18 k-points, spin-polarised): 7 to 9 s each on 4 vCPUs (Intel Xeon), summing to 49 s.", "PBEsol+U search for the lowest filling of the orbitals (8 atoms, 18 k-points, spin-polarised, light settings): 10 s on 4 vCPUs (Intel Xeon).", "Together these used 55 vCPU-minutes."]}}